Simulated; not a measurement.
{"molecule": "WCl5(OiPr)", "what": "The cross section and rate for the ionisation of pentachloro(isopropoxo)tungsten by electrons, with its polarisability, in the gas", "formula": "C3H7Cl5OW", "ligands": {"OiPr": "isopropoxo"}, "about": "Each species is calculated as one molecule in vacuum, in its lowest form found. Molecules are chosen to fill series, and some have never been made.", "series": ["The ions of WCl5X, in the gas", "The ions of WCl₆₋ₙ(OiPr)ₙ, in the gas"], "method": {"structure": "The lowest form found of the neutral, a singlet, from starts that the learned potential OrbMol-v2 proposed. It was relaxed in ωB97X-D3(BJ), in PySCF.", "cross_section": "The binary-encounter-Bethe (BEB) model of Kim and Rudd (Phys. Rev. A 50, 3954), a formula with no fitted constant, on the binding and kinetic energies of Hartree–Fock orbitals from PySCF 2.15.1. Those are in def2-TZVP. The level with the largest share (92%) of the orbital that ωB97X-D3(BJ)'s ion lacks is moved to ωB97M-V's vertical ionisation energy, as is any that lies above that, and the others keep Hartree–Fock's energies, which are often too deep. The rates depend strongly on those levels, so they're rougher than the peak. It's the total over all the ions that a collision gives, but leaves out excitation followed by autoionisation. Orbitals of like energies are listed together. Atoms beyond Ne have that basis uncontracted, and SBKJC core potentials, after Huo and Kim (Chem. Phys. Lett. 319, 576). Ionisation from those cores is left out.", "on_G₀W₀'s_levels": "The same sum, on ωB97X-D3(BJ)'s orbitals in that basis, with their binding energies from PySCF's G₀W₀ (density-fitted, by analytic continuation), and with no level moved. Each estimates a band of the photoelectron spectrum, without spin–orbit coupling, though beyond about 20 eV a real band often breaks up into satellites. Levels that DFT puts deeper than 40 eV only keep DFT's energies, and are marked so. A level's make-up is Löwdin's, in the free atoms' orbitals.", "dipole_and_polarisability": "ωB97M-V without its VV10 term, in PySCF, with all electrons in x2c-TZVPPall and diffuse functions. The polarisability is the electronic part alone, from the dipole in small static fields."}, "checks_against_measurements": ["On 1 measured peak cross section of a transition metal's compound, BEB on Hartree–Fock's levels is off by 0.30 Å² (2.0%), but that is too few to judge. BEB on G₀W₀'s levels is off by 9.7%.", "The rates, and the cross sections away from the peak, aren't checked.", "On 23 measured first photoelectron bands of transition metals' compounds (mostly closed shells), G₀W₀ is off by a mean of 0.25 eV (2.6%) and at most 0.7 eV, which passes the limit of 5% that was set beforehand. Their deeper levels aren't checked.", "On 16 measured polarisabilities (of hydrides, halides, three metallocenes and OsO4), ωB97M-V is off by a mean of 0.31 Å³ (3.6%), which passes the limit of 6% that was set beforehand, as do its trends. It had no case like this one, so this counts as unchecked."], "vertical_ionisation_energy_eV": {"ωB97M-V": 10.6, "PBE0-D3(BJ)": 10.19, "r²SCAN-D4": 9.86, "B2GP-PLYP-D3(BJ)": 10.41}, "Hartree–Fock_orbitals_[binding_eV,kinetic_eV,electrons]": [[11.8, 26.4, 6, "moved to the ionisation energy"], [12.5, 26.6, 4], [12.8, 26.7, 4], [13.0, 34.5, 4], [14.2, 29.5, 4], [14.8, 26.5, 6], [15.4, 21.9, 2], [15.4, 28.1, 2], [15.8, 29.4, 4], [16.7, 25.8, 2], [16.7, 31.4, 4], [18.4, 40.6, 4], [20.3, 39.7, 2], [23.4, 44.0, 2], [26.5, 35.4, 2], [29.5, 17.9, 2], [29.5, 27.1, 4], [29.7, 16.7, 4], [30.6, 14.5, 2], [38.5, 72.6, 2], [59.9, 50.6, 6], [100.6, 37.2, 2], [306.9, 435.9, 6], [561.9, 794.4, 2]], "BEB_cross_section_Å²": {"12 eV": 0.542, "15 eV": 2.86, "20 eV": 9.14, "30 eV": 18.2, "50 eV": 26.0, "70 eV": 27.7, "100 eV": 27.1, "200 eV": 21.5, "500 eV": 12.6, "1000 eV": 7.62}, "its_peak": {"eV": 75, "Å²": 27.8}, "BEB_rate_coefficient_for_Maxwellian_electrons_m³_per_s": {"kT = 2 eV": {"value": 4.3e-16, "with_the_methods'_highest_and_lowest_ionisation_energies": [4.3e-16, 6e-16]}, "kT = 3 eV": {"value": 4.2e-15, "with_the_methods'_highest_and_lowest_ionisation_energies": [4.2e-15, 5.1e-15]}, "kT = 5 eV": {"value": 3.2e-14, "with_the_methods'_highest_and_lowest_ionisation_energies": [3.2e-14, 3.5e-14]}, "kT = 10 eV": {"value": 1.8e-13, "with_the_methods'_highest_and_lowest_ionisation_energies": [1.8e-13, 1.9e-13]}}, "on_G₀W₀'s_levels": {"G₀W₀_levels_[binding_eV,kinetic_eV,electrons,make-up]": [[10.7, 26.8, 6, "99% Cl 3p"], [11.4, 26.9, 6, "94% Cl 3p"], [11.6, 30.5, 2, "83% Cl 3p"], [11.7, 35.3, 4, "66% Cl 3p"], [13.0, 29.3, 4, "53% Cl 3p, 28% C 2p"], [13.5, 27.9, 6, "57% Cl 3p"], [13.9, 23.9, 2, "61% Cl 3p, 31% W 5d"], [14.5, 28.9, 4, "45% C 2p, 24% H 1s"], [14.6, 30.6, 2, "54% Cl 3p, 30% W 5d"], [14.8, 27.2, 2, "60% Cl 3p"], [14.8, 30.9, 2, "44% C 2p, 29% H 1s"], [15.0, 32.0, 2, "30% Cl 3p, 21% C 2p"], [16.2, 41.2, 2, "41% O 2p, 28% C 2p"], [16.6, 37.4, 2, "46% C 2p, 20% O 2p"], [18.1, 38.8, 2, "40% C 2p, 28% O 2p"], [20.7, 45.8, 2, "28% O 2p, 23% C 2s"], [23.4, 36.3, 2, "48% C 2s, 31% H 1s"], [24.5, 16.0, 2, "98% Cl 3s"], [24.6, 17.6, 2, "92% Cl 3s"], [25.0, 20.2, 2, "73% Cl 3s"], [25.0, 26.9, 4, "54% Cl 3s, 20% C 2s"], [25.4, 14.8, 2, "76% Cl 3s"], [32.1, 72.5, 2, "65% O 2s"], [53.4, 50.4, 6, "97% W 5p", "DFT's"], [89.4, 37.5, 2, "97% W 5s", "DFT's"], [281.0, 435.5, 6, "99% C 1s", "DFT's"], [525.5, 793.7, 2, "100% O 1s", "DFT's"]], "BEB_cross_section_Å²": {"12 eV": 0.752, "15 eV": 4.43, "20 eV": 12.2, "30 eV": 22.6, "50 eV": 30.8, "70 eV": 32.3, "100 eV": 31.2, "200 eV": 24.4, "500 eV": 14.1, "1000 eV": 8.53}, "its_peak": {"eV": 71, "Å²": 32.3}, "BEB_rate_coefficient_for_Maxwellian_electrons_m³_per_s": {"kT = 2 eV": 6.3e-16, "kT = 3 eV": 5.9e-15, "kT = 5 eV": 4.2e-14, "kT = 10 eV": 2.2e-13}, "agreement": "Its first level, at 10.69 eV, is 1% above ωB97M-V's vertical ionisation energy without its spin–orbit shift. Its peak is 16% above that on Hartree–Fock's levels, and its rate at kT = 3 eV is 40% above theirs."}, "in_ωB97M-V": {"dipole_moment_D": 5.04, "mean_polarisability_Å³": 25.5}, "atoms_in_ωB97X-D3(BJ)_Å": "W 0.000 0.000 0.000; Cl -1.928 -0.468 -1.150; Cl 0.533 -2.237 -0.147; Cl 0.965 0.400 -2.073; Cl -0.658 2.194 0.152; Cl -0.982 -0.396 2.020; C 3.772 -0.368 1.417; C 3.032 0.607 0.518; C 3.283 2.075 0.817; O 1.625 0.362 0.666; H 3.544 -0.170 2.475; H 3.492 -1.404 1.179; H 4.856 -0.255 1.264; H 3.234 0.392 -0.546; H 2.683 2.714 0.154; H 3.030 2.308 1.863; H 4.348 2.302 0.654", "run_times": ["ωB97X-D3(BJ) relaxations of a neutral species, with its vibrations, and its single points in four functionals and with spin–orbit coupling, and its ions at that structure, its Hartree–Fock orbitals and its dipole in small fields, in PySCF (17 atoms): 1,736 s on 16 vCPUs (AMD EPYC).", "ωB97X-D3(BJ) single points of a neutral and its cation, with the neutral's Hartree–Fock orbitals and G0W0 levels, in PySCF (17 atoms): 815 s on 16 vCPUs (Intel Xeon)."]}